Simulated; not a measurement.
{"formula": "Eu2W3O12", "space_group": "C2/c", "property": "relaxed structure and ground state", "method": {"name": "LDA", "program": "dft", "in_general": "The crystal is relaxed with density functional theory in a plane-wave PAW code, using LDA, the local density approximation, with spin. DFT starts from a learned potential's guess (PET-MAD or PET-OMat) where that lies near the starting structure, and from the starting structure too where the guess goes far. A few collinear magnetic orders are tried wherever a moment survives, and the relaxation keeps the starting symmetry unless such an order lowers it. All this is at 0 K, for perfectly ordered crystals, without zero-point energy, spin–orbit coupling, a Hubbard U or long-range dispersion forces.", "caveats": ["The ground state's runs didn't search the filling of the open d or f shell, so a state of lower energy, perhaps with a gap, may have been missed.", "Its PAW files were made for PBE, and in tests two programs' LDA formation energies typically differed by 0.01 eV per atom, and by 0.02 in oxides."]}, "notes": ["Eu's 4f electrons are in the valence. Functionals often place such levels poorly, and we haven't tested LDA on them."], "caution": "Some of these results are doubtful; see the notes after them.", "values": {"volume_Å3_per_atom": 13.19, "density_g_per_cm3": 7.75, "formation_energy_eV_per_atom": -2.739, "band_gap_eV": 0.0, "magnetic_order": "ferromagnetic", "net_spin_moment_μB_per_formula_unit": 12.0, "largest_atomic_spin_moment_μB": 5.94}, "structure": {"cell": {"a": 7.539, "b": 10.991, "c": 11.262, "beta": 105.97}, "sites": [["Eu", "8f", 0.1625, 0.1237, 0.0922], ["W", "4e", 0, 0.8509, 0.25], ["W", "8f", 0.1424, 0.3899, 0.5551], ["O", "8f", 0.0652, 0.279, 0.4412], ["O", "8f", 0.0619, 0.4691, 0.9194], ["O", "8f", 0.1334, 0.2127, 0.8982], ["O", "8f", 0.1396, 0.044, 0.4506], ["O", "8f", 0.1603, 0.0498, 0.7141], ["O", "8f", 0.1967, 0.3128, 0.7022]], "relaxed_in": "LDA", "starting_structure": "a measured one from the Crystallography Open Database", "before_relaxation": {"space_group": "C2/c", "cell": {"a": 7.676, "b": 11.463, "c": 11.396, "beta": 109.63}, "sites": [["Eu", "8f", 0.1662, 0.1232, 0.0934], ["W", "4e", 0, 0.8682, 0.25], ["W", "8f", 0.1452, 0.3935, 0.5507], ["O", "8f", 0.052, 0.286, 0.442], ["O", "8f", 0.053, 0.459, 0.923], ["O", "8f", 0.132, 0.208, 0.888], ["O", "8f", 0.141, 0.05, 0.462], ["O", "8f", 0.161, 0.045, 0.721], ["O", "8f", 0.222, 0.32, 0.695]]}}, "measured": ["Measured at an unlisted temperature: a = 7.676 Å, b = 11.463 Å, c = 11.396 Å and β = 109.63° (Templeton and Zalkin, Acta Crystallographica 16, 762, 1963; COD 2310499). The relaxed volume is 5.0% smaller. In the measured cell, the relaxed fractional coordinates put every atom within 0.25 Å of its measured place. One W atom's 4 nearest O in the measured crystal lie at a mean of 1.74 Å, and in the relaxed one the same atoms lie at a mean of 1.79 Å. Either the calculation or the measurement may be at fault, since published coordinates are often much less sure than the cell."], "notes_on_the_results": {"notes": ["Relaxed Eu₂W₃O₁₂: space group C2/c, 34 atoms in the primitive cell, 13.19 Å³ per atom, 7.75 g/cm³", "Neighbours: Eu has 8 O at 2.35 to 2.41 Å. W1 has 6 O (2 at 1.76, 2 at 1.83 and 2 at 2.48 Å) [2 more O at 3.07 Å]. W2 has 5 O (4 at 1.75 to 1.86 and 1 at 2.14 Å) [1 more O at 2.87 Å]. O1 and O5 have 1 W at 1.75 to 1.76 Å and 1 Eu at 2.35 to 2.38 Å. O2 has 2 W at 1.86 and 2.14 Å and 1 Eu at 2.35 Å. O3 and O4 have 1 W at 1.81 to 1.83 Å and 2 Eu at 2.35 to 2.41 Å. O6 has 2 W at 1.80 and 2.48 Å and 1 Eu at 2.37 Å. The shortest W–W distance is 3.25 Å, Eu–W 3.59 Å and Eu–Eu 3.86 Å.", "Formation energy: −2.739 eV per atom, from bcc Eu (space group Im-3m, antiferromagnetic in LDA), bcc W (space group Im-3m) and O₂ molecules.", "A moment of about 6 μB marks Eu as trivalent, or nearly so. The real trivalent ion has no moment in its ground state, since its orbital moment, which is left out here, cancels its spin. Functionals also tend to put its one empty majority-spin 4f level too low, which can make a gap far too narrow.", "Magnetism: ferromagnetic, with a net moment of 12.00 μB per formula unit (μ₀M = 0.623 T). The moments within atomic spheres, whose radii are about 0.4 of each atom's shortest bond and so grow with it, are Eu 5.94, O3 −0.04 μB.", "This is the lowest state found from 15 collinear starts. On the structure relaxed from parallel spins, rougher runs with fewer k-points give the states these energies in meV per Eu, by the share of Eu–Eu pairs that are opposed: parallel, 0; all at 3.86 Å, none at 3.91 Å and none at 4.84 Å, +12.0; none at 3.86 Å, none at 3.91 Å and all at 4.84 Å, +14.5; half at 3.86 Å, half at 3.91 Å and 1/4 at 4.84 Å, +15.6. With the full k-points, and relaxed only where that promised a gain, the best other state lies 12.0 meV per Eu higher. The list leaves out further states, from +18.2 up.", "Band gap (LDA): none, or under 0.05 eV. Its Fermi level lies less than 0.1 eV below a gap of about 2.7 eV, with 4 holes between them for every 34 atoms. The density of states at the Fermi level, averaged over about 0.1 eV, is 1.43 per eV per atom. Its spin polarisation is 100%, in favour of the majority spin. It is a half-metal: the minority spin has a gap of 3.61 eV, with the Fermi level 0.73 eV above the gap's lower edge."], "on_the_method": {"caveats": ["A moment of about 6 μB marks Eu as trivalent, or nearly so. The real trivalent ion has no moment in its ground state, since its orbital moment, which is left out here, cancels its spin. Functionals also tend to put its one empty majority-spin 4f level too low, which can make a gap far too narrow."]}}, "run_times": {"this_calculation": ["The learned potential PET-OMat, first guess at the structure, which DFT may not use (34 atoms): 14 s on 4 vCPUs (Intel Xeon).", "LDA single point (34 atoms, 24 k-points, spin-polarised): 45 s on 4 vCPUs (AMD EPYC).", "LDA single point, 19 runs (spin-polarised): from 14 s (34 atoms, 45 k-points, light settings) to 14 min (68 atoms, 120 k-points) on 16 vCPUs, summing to 40 min.", "LDA single point (136 atoms, 24 k-points, spin-polarised, light settings): 2.5 h on 32 vCPUs (Intel Xeon).", "LDA relaxation (34 atoms, 96 k-points, spin-polarised, 16 steps): 12 min on 16 vCPUs (AMD EPYC).", "LDA single point, with its SCF unconverged (136 atoms, 24 k-points, spin-polarised, light settings): 44 min on 16 vCPUs (AMD EPYC).", "LDA single point, with its SCF unconverged, 2 runs (136 atoms, 60 k-points, spin-polarised): 62 to 87 min each on 32 vCPUs (Intel Xeon).", "LDA single point, out of memory (136 atoms, 60 k-points, spin-polarised): 3 s on 32 vCPUs (AMD EPYC).", "LDA single point with band energies, 2 runs (34 atoms, 240 k-points, spin-polarised): 1.8 min (bands at 15 k-points) and 2.6 min (bands at 168 k-points) on 16 vCPUs (AMD EPYC).", "Together these used 186 vCPU-hours."]}}